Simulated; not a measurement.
{"formula": "CaLa2Se4", "space_group": "I-42d", "property": "surface energy and band edges", "of": {"face": "(0 0 1)", "terminations": ["half a plane of Ca, with 2 Se at 0.48 Å beneath it as cut", "half a plane of Ca, with 2 Se at 0.48 Å beneath it as cut"]}, "method": {"name": "r²SCAN+rVV10 on a slab, with HSE06 for the band edges that are marked so", "program": "dft", "known_error": "In our tests on ten faces, ionisation energies were on average 0.4 eV off in HSE06 and 0.8 in r²SCAN, and up to 1.1 and 1.7 too low (MgO), and seven faces' affinities 0.3 and 0.4 eV off on average, and up to 0.9 and 1.2; the surface energy is untested."}, "notes": ["The band edges are the crystal's own, and leave out the face's states in the gap, which either side may hold.", "The cut leaves half of one plane on each side, and a face that ends in a whole plane can have very different values.", "The cut breaks 9.9 Ca–Se (2.99 to 3.25 Å) and 9.9 La–Se (3.03 to 3.19 Å) bonds per nm², for the two new faces together.", "The slab's two sides end in the same planes, but their atoms may lie differently, so its energy and stress are their means, and any pair of numbers has one for each.", "The slab is bare and stoichiometric. A learned potential (PET-OMat) chose its cut and starting positions, from which r²SCAN+rVV10 relaxed it, with its middle held. A reconstruction may have been missed.", "The remaining notes are on the crystal's structure and ground state.", "The gap in r²SCAN+rVV10 is typically 20 to 30% too narrow, by our tests."], "values": {"mean_surface_energy_J_per_m2": 0.84, "ionisation_energy_eV": [4.81, 4.8], "electron_affinity_eV": [2.66, 2.65], "ionisation_energy_hse06_eV": [5.05, 5.04], "electron_affinity_hse06_eV": [2.48, 2.47], "filled_surface_states_above_valence_top_eV": 0.49, "empty_surface_states_below_conduction_bottom_eV": 0.15, "mean_tensile_surface_stress_averaged_over_directions_N_per_m": 0.2, "outer_atoms_move_out_from_slab_middle_A": [{"Ca": -0.51}, {"Ca": -0.51}]}, "structure": {"cell": {"a": 8.986, "c": 9.066}, "sites": [["Ca", "4a", 0, 0, 0], ["La", "8d", 0.3713, 0.25, 0.125], ["Se", "16e", 0.073, 0.18, 0.3025]], "relaxed_in": "r²SCAN+rVV10", "starting_structure": "a calculated one, made by putting other elements into a structure from the Materials Project or the Crystallography Open Database and relaxing it with the learned potential PET-OMat", "slab": {"atoms": 140, "thickness_A": 22.7, "surface_cell": {"a": 8.99, "b": 17.97, "gamma": 90.0}}}, "ground_state": {"method": "r²SCAN+rVV10", "program": "dft", "energy_above_hull_meV_per_atom": 6, "magnetic_order": "none"}, "notes_on_the_results": {"notes": ["Another cut of this face gives 0.91 J/m²."]}, "run_times": {"this_property": ["The learned potential PET-OMat, first guess at the structure, which DFT may not use (14 atoms): 9 s on 4 vCPUs (Intel Xeon).", "The learned potential PET-OMat, screening and relaxations of candidate slabs, 4 runs (at most 128 atoms): from 47 s (1 face) to 3.8 min (12 faces) on 16 vCPUs (Intel Xeon), summing to 6.7 min.", "r²SCAN+rVV10 single point, 33 runs: from 12 s (42 atoms, 4 k-points, cell with vacuum) to 10 min (84 atoms, 28 k-points, cell with vacuum) on 16 vCPUs, summing to 55 min.", "r²SCAN+rVV10 single point, 4 runs (14 atoms): from 22 s (54 k-points) to 48 s (42 k-points) on 4 vCPUs (Intel Xeon), summing to 2.1 min.", "r²SCAN+rVV10 single point (140 atoms, 28 k-points, cell with vacuum): 19 min on 32 vCPUs (Intel Xeon).", "r²SCAN+rVV10 relaxation in a fixed cell, 10 runs (cell with vacuum): from 27 s (42 atoms, 4 k-points, 5 steps) to 2.2 min (140 atoms, 2 k-points, 6 steps) on 16 vCPUs, summing to 10 min.", "r²SCAN+rVV10 single point with band energies, 5 runs (cell with vacuum): from 2.2 min (70 atoms, 9 k-points, bands at 14 k-points) to 13 min (140 atoms, 6 k-points, bands at 17 k-points) on 16 vCPUs (AMD EPYC), summing to 25 min.", "r²SCAN+rVV10 single point with band energies (14 atoms, 3×3×3 k-mesh, bands at 1 k-point): 18 s on 4 vCPUs (Intel Xeon).", "HSE06 single point with band energies (14 atoms, 3×3×3 k-mesh, bands at 1 k-point): 22 s on 16 vCPUs (Intel Xeon).", "HSE06 single point, 5 runs (cell with vacuum): from 86 s (42 atoms, 4 k-points) to 5.0 min (84 atoms, 2 k-points) on 16 vCPUs (AMD EPYC), summing to 12 min.", "Together these used 39 vCPU-hours.", "These runs were for 9 cuts of its faces together."]}}